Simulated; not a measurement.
{"material": "amorphous La₂Si₂O₇ on 3C-SiC", "family": "amorphous insulators on silicon, germanium and other cubic channels", "design": {"channel": "3C-SiC", "host": "La", "guest": "Si", "share": 0.5, "nitrogen": 0}, "what": "one cell of amorphous La₂Si₂O₇", "formula": "La18O63Si18", "method": "Quenched from the melt with the learned potential PET-MAD, which also gave the vibrations, and relaxed with its cell in r²SCAN (our DFT code). The gap with vibrations is from one snapshot, so its difference from the gap at rest is noisy. A gap is at Γ. It passes over one filled level for every 20 anions, and up to as many empty ones that are spread over fewer than ten atoms. The optical permittivity is from r²SCAN in VASP.", "check_against_measurements": {"summary": "This method failed its check, against internal photoemission from one group on 12 channels and photoemission from seven groups on silicon. Between channels, a change in the insulator's conduction edge over the channel's valence edge was 0.68 eV off (root mean square), where 0.5 was allowed and predicting no change gives 0.70. A change of insulator was 0.69 eV off for electrons, against 0.64, and 0.87 for holes, against 0.92. Without silica, both were about twice as far off as predicting no change. Against internal photoemission, the conduction edges of insulators other than silica lay 0.5 eV too low on silicon, on average, and 0.5 eV too high on germanium. Barriers for holes were 0.7 eV too high on average, and Al₂O₃'s and HfO₂'s on silicon 0.9 to 2.3 eV too high. Nine of the alloy channels weren't compared, SiGe among them. The channel's gap, which the barrier for electrons subtracts, is unchecked, as are the density, the permittivity and the bonds.", "properties": {}}, "caveats": ["By our own rule, a cell is partly crystallised if its cations' strongest Bragg peak is over half a perfect crystal's. Glassy ones have 0.15 to 0.4 of it, and some lie between.", "The hybrid's gaps of these glasses can miss those of real films by about 2 eV either way. Silica's is 9.9 eV against a measured 8.9 (Afanas'ev and Stesmans, 2000)."], "quench_ps": 13.8, "partly_crystallised": false, "density_g_cm3": 4.428, "optical_permittivity_zz": 3.145, "gap_ev": {"r2scan": 4.515, "hse06": 5.571, "dielectric_dependent_pbe0": 6.921, "dielectric_dependent_pbe0_with_vibrations": 7.013}, "cations": {"La": {"anions_around": 7.278, "median_bond_angstrom": 2.505}, "Si": {"anions_around": 4.0, "median_bond_angstrom": 1.633}}, "largest_force_left_ev_angstrom": 0.044, "structure_from_learned_potential": {"lattice_angstrom": [[11.44, 0.0, 0.0], [0.0, 11.44, 0.0], [0.0, 0.0, 11.44]], "sites_fractional": [["La", 0.6504, 0.834, 0.6223], ["O", 0.2633, 0.4297, 0.4471], ["O", 0.3821, 0.1787, 0.0919], ["Si", 0.2249, 0.1655, 0.6263], ["La", 0.2099, 0.8621, 0.5216], ["Si", 0.6498, 0.0507, 0.1634], ["Si", 0.3649, 0.3376, 0.492], ["La", 0.9158, 0.457, 0.8796], ["O", 0.9411, 0.8264, 0.1315], ["O", 0.3937, 0.8234, 0.3724], ["O", 0.2373, 0.9454, 0.1491], ["Si", 0.4875, 0.1764, 0.9986], ["O", 0.8704, 0.3754, 0.4352], ["O", 0.4314, 0.1156, 0.8831], ["O", 0.3107, 0.5408, 0.6932], ["Si", 0.7459, 0.132, 0.5336], ["Si", 0.5716, 0.4444, 0.6286], ["O", 0.8828, 0.948, 0.95], ["La", 0.2586, 0.5388, 0.9121], ["Si", 0.0845, 0.3161, 0.0827], ["O", 0.8905, 0.8769, 0.7334], ["O", 0.9647, 0.2318, 0.8203], ["O", 0.1387, 0.3799, 0.8085], ["O", 0.5263, 0.9574, 0.5344], ["Si", 0.8346, 0.3723, 0.5711], ["La", 0.0115, 0.1986, 0.3794], ["O", 0.5933, 0.7082, 0.4643], ["O", 0.054, 0.7455, 0.6448], ["Si", 0.9469, 0.8331, 0.6113], ["La", 0.1054, 0.5362, 0.6324], ["La", 0.3268, 0.3681, 0.1941], ["O", 0.9574, 0.3705, 0.0634], ["O", 0.1238, 0.2147, 0.9803], ["O", 0.3937, 0.5441, 0.0664], ["La", 0.0232, 0.6136, 0.1586], ["La", 0.6344, 0.3269, 0.342], ["O", 0.7864, 0.0082, 0.1537], ["La", 0.2638, 0.0316, 0.9702], ["O", 0.6167, 0.1855, 0.5095], ["O", 0.4855, 0.4107, 0.5212], ["La", 0.7741, 0.608, 0.3954], ["O", 0.5435, 0.5761, 0.6733], ["O", 0.2786, 0.894, 0.8065], ["O", 0.4041, 0.8588, 0.9873], ["O", 0.1716, 0.6954, 0.0279], ["Si", 0.1021, 0.2496, 0.8389], ["Si", 0.626, 0.3196, 0.8527], ["O", 0.7314, 0.7894, 0.2877], ["O", 0.0782, 0.5937, 0.8171], ["O", 0.0408, 0.0344, 0.2629], ["O", 0.7156, 0.4925, 0.2471], ["O", 0.6038, 0.1039, 0.0407], ["Si", 0.2644, 0.5663, 0.3926], ["O", 0.5721, 0.9331, 0.199], ["O", 0.7157, 0.8175, 0.0597], ["Si", 0.6406, 0.8043, 0.1825], ["La", 0.842, 0.0761, 0.8006], ["O", 0.4115, 0.6998, 0.8155], ["O", 0.1767, 0.4219, 0.0564], ["O", 0.8183, 0.2355, 0.6102], ["O", 0.6728, 0.1915, 0.8214], ["O", 0.399, 0.2556, 0.3841], ["O", 0.1845, 0.1556, 0.7669], ["O", 0.0106, 0.9325, 0.5304], ["O", 0.3025, 0.0514, 0.6001], ["O", 0.117, 0.2043, 0.5474], ["Si", 0.4055, 0.8435, 0.8467], ["O", 0.4043, 0.5988, 0.387], ["La", 0.0203, 0.7689, 0.8889], ["La", 0.9154, 0.8783, 0.3387], ["O", 0.5455, 0.7035, 0.1703], ["La", 0.5984, 0.5176, 0.083], ["O", 0.5511, 0.3534, 0.7332], ["La", 0.4516, 0.038, 0.3718], ["O", 0.1963, 0.6471, 0.4819], ["O", 0.1338, 0.8354, 0.3229], ["O", 0.7278, 0.0303, 0.6327], ["Si", 0.4124, 0.6347, 0.6885], ["O", 0.2189, 0.5616, 0.261], ["O", 0.1168, 0.2723, 0.2129], ["Si", 0.165, 0.9642, 0.2694], ["O", 0.3266, 0.2715, 0.6123], ["O", 0.9442, 0.664, 0.3282], ["O", 0.2444, 0.0279, 0.3687], ["O", 0.621, 0.1388, 0.2666], ["O", 0.8395, 0.7779, 0.5335], ["O", 0.7081, 0.4256, 0.8914], ["O", 0.9125, 0.4486, 0.6581], ["La", 0.503, 0.0956, 0.6869], ["O", 0.8273, 0.0983, 0.4244], ["O", 0.7013, 0.4396, 0.5701], ["La", 0.3364, 0.7406, 0.1514], ["O", 0.5289, 0.3092, 0.9591], ["O", 0.4038, 0.7315, 0.5832], ["Si", 0.8361, 0.8968, 0.0708], ["O", 0.5202, 0.377, 0.1969], ["O", 0.5176, 0.8988, 0.7766], ["Si", 0.4561, 0.72, 0.444], ["O", 0.9137, 0.6276, 0.9811]]}, "structure_after_r2scan": {"lattice_angstrom": [[11.297, 0.241, 0.212], [0.241, 11.422, 0.022], [0.212, 0.022, 11.674]], "sites_fractional": [["La", 0.6474, 0.8314, 0.621], ["O", 0.2654, 0.4344, 0.4499], ["O", 0.3769, 0.1826, 0.093], ["Si", 0.2238, 0.1676, 0.627], ["La", 0.2038, 0.8643, 0.5185], ["Si", 0.6469, 0.0501, 0.1633], ["Si", 0.3678, 0.3401, 0.4965], ["La", 0.9165, 0.4653, 0.877], ["O", 0.9501, 0.8282, 0.1311], ["O", 0.3944, 0.8279, 0.3787], ["O", 0.2461, 0.9444, 0.1567], ["Si", 0.4851, 0.1783, 0.9987], ["O", 0.8829, 0.3742, 0.4404], ["O", 0.4322, 0.1142, 0.8889], ["O", 0.3142, 0.5345, 0.6901], ["Si", 0.7469, 0.1357, 0.5397], ["Si", 0.5718, 0.4444, 0.6286], ["O", 0.8978, 0.9507, 0.9492], ["La", 0.265, 0.5277, 0.91], ["Si", 0.0838, 0.3189, 0.083], ["O", 0.8794, 0.8712, 0.7327], ["O", 0.9605, 0.2318, 0.827], ["O", 0.1332, 0.379, 0.8159], ["O", 0.534, 0.9619, 0.5323], ["Si", 0.8411, 0.3713, 0.5736], ["La", 0.0174, 0.1923, 0.3843], ["O", 0.5948, 0.7067, 0.4657], ["O", 0.0564, 0.7488, 0.6454], ["Si", 0.9415, 0.8314, 0.6109], ["La", 0.1104, 0.5345, 0.6311], ["La", 0.3257, 0.3657, 0.199], ["O", 0.9587, 0.3845, 0.0608], ["O", 0.121, 0.2153, 0.9812], ["O", 0.3995, 0.5418, 0.0631], ["La", 0.0239, 0.6122, 0.1456], ["La", 0.637, 0.318, 0.3446], ["O", 0.788, 0.0098, 0.1514], ["La", 0.2615, 0.0351, 0.9826], ["O", 0.6162, 0.1954, 0.5218], ["O", 0.4861, 0.4123, 0.5255], ["La", 0.7782, 0.6018, 0.391], ["O", 0.5442, 0.5789, 0.6717], ["O", 0.2539, 0.894, 0.8226], ["O", 0.4, 0.8542, 0.9808], ["O", 0.1789, 0.6887, 0.0203], ["Si", 0.0987, 0.2479, 0.8421], ["Si", 0.6227, 0.3207, 0.8523], ["O", 0.731, 0.7843, 0.2805], ["O", 0.0885, 0.5946, 0.8117], ["O", 0.035, 0.0318, 0.2599], ["O", 0.7148, 0.4847, 0.254], ["O", 0.6046, 0.1097, 0.0446], ["Si", 0.2669, 0.57, 0.3913], ["O", 0.5706, 0.9321, 0.1929], ["O", 0.7273, 0.8221, 0.056], ["Si", 0.6458, 0.8031, 0.1746], ["La", 0.8434, 0.0758, 0.798], ["O", 0.3949, 0.6989, 0.8093], ["O", 0.1818, 0.4188, 0.0599], ["O", 0.8231, 0.2345, 0.613], ["O", 0.6695, 0.1899, 0.822], ["O", 0.4034, 0.2563, 0.3904], ["O", 0.1858, 0.1556, 0.7668], ["O", 0.9999, 0.9332, 0.5302], ["O", 0.3036, 0.0513, 0.5953], ["O", 0.114, 0.21, 0.5543], ["Si", 0.3885, 0.8415, 0.844], ["O", 0.408, 0.6016, 0.3859], ["La", 0.0367, 0.7742, 0.8768], ["La", 0.9137, 0.8738, 0.3355], ["O", 0.5535, 0.7028, 0.158], ["La", 0.6023, 0.5068, 0.0879], ["O", 0.5496, 0.3587, 0.7361], ["La", 0.4469, 0.036, 0.3773], ["O", 0.1931, 0.6508, 0.4802], ["O", 0.1361, 0.8368, 0.3266], ["O", 0.7278, 0.0316, 0.6343], ["Si", 0.4074, 0.6343, 0.6852], ["O", 0.226, 0.5629, 0.262], ["O", 0.1098, 0.272, 0.2105], ["Si", 0.1639, 0.9646, 0.2719], ["O", 0.3253, 0.2727, 0.6139], ["O", 0.9466, 0.6615, 0.3188], ["O", 0.2311, 0.0359, 0.3696], ["O", 0.6142, 0.1318, 0.2707], ["O", 0.8413, 0.7714, 0.5336], ["O", 0.7066, 0.4215, 0.8919], ["O", 0.9152, 0.4479, 0.6581], ["La", 0.5001, 0.0983, 0.6888], ["O", 0.8248, 0.1066, 0.4247], ["O", 0.7045, 0.4389, 0.5705], ["La", 0.3392, 0.7344, 0.1424], ["O", 0.5211, 0.3116, 0.9575], ["O", 0.3962, 0.7304, 0.5812], ["Si", 0.8459, 0.9002, 0.0683], ["O", 0.522, 0.3695, 0.2004], ["O", 0.496, 0.8969, 0.7664], ["Si", 0.4565, 0.7199, 0.4452], ["O", 0.9202, 0.6346, 0.9746]]}, "run_times": ["r²SCAN and HSE06 on the channel's crystal in our DFT code (8 atoms): 9 s on 16 vCPUs (AMD EPYC).", "melt, quench and vibrations of the glass with PET-MAD, 6 runs (99 atoms): 2,179 to 2,580 s each on 4 vCPUs (AMD EPYC).", "r²SCAN relaxation of the glass in our DFT code, 6 runs (99 atoms): 121 to 336 s each on 16 vCPUs (AMD EPYC, Intel Xeon).", "levels of the glass in our DFT code, once with HSE06 and twice with dielectric-dependent PBE0, 6 runs (99 atoms): 197 to 767 s each on 16 vCPUs (AMD EPYC, Intel Xeon).", "melt and quench of the insulator on the channel with PET-MAD, 10 runs (227 atoms): 1,191 to 1,538 s each on 16 vCPUs (AMD EPYC, Intel Xeon).", "r²SCAN relaxation of the stack in our DFT code, 10 runs (227 atoms): 80 to 244 s each on 16 vCPUs (AMD EPYC, Intel Xeon)."]}